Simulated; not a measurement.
{"property": "core-level binding energies and their shifts (XPS)", "surface": "Ir(111), with a quarter layer of O in fcc hollows (2×2)", "species": "AlH3(NMe3) (trihydrido(trimethylamine)aluminium), adsorbed whole. 1 of its H is bonded to 1 Ir of the surface.", "structure_from": "r²SCAN+rVV10 in our DFT code relaxed it, after a search with a learned potential. It's the lowest structure found in which the adsorbate stays whole, but the search also met a lower product of a reaction. In that functional it lies at -0.59 eV from the clean slab and the free adsorbate.", "series": ["Core levels after adsorption of compounds of Al on Ir(111), with a quarter layer of O in fcc hollows (2×2), changing the ligands"], "slab": "The slab was cut from the bulk crystal, with 4 atomic layers. The lowest 2 are held at the bulk's places. Here its cell has 64 Ir, 4 O, Al, 12 H, 3 C and N in all, on 1.02 nm², which makes 0.98 of the added species per nm².", "definition": "A binding energy is the energy that takes one electron out of that atom's core shell, with the other electrons relaxed and the nuclei held, as in the main line of an X-ray photoelectron spectrum (XPS). It counts from the Fermi level. For a shift from a gas, the clean face's work function is added. A shift is this line less the other, so that a positive one is a higher binding energy. Its initial-state part is the change in the depth of the shell's Kohn–Sham level without a hole, and its final-state part is the rest, which is negative where the hole is better screened. Satellites, multiplets and vibrations are left out.", "method": "Plane-wave PAW DFT in VASP 6.6.1, in r²SCAN, RPBE and PBEsol, all on that one structure, with a cutoff of 450 eV, real-space projectors, Gaussian smearing of 0.15 eV, a shifted 3×3 mesh, and the Coulomb kernel cut off across the vacuum. The PAW files are Ir, O, Al_GW, H, C and N_GW. Each energy is the difference of two self-consistent total energies, with and without the hole (ΔSCF). The hole is spherical and has no spin, and the rest of the core is frozen. The runs have no spin. The electron goes to the Fermi level. Our own classical correction, for a charge and its mirror image with the calculated dipole, takes out the repulsion of the hole's periodic images. Charges are Bader's, from critic2, and count the hole's own. They're only a rough guide to a shift, since a hole makes its atom's basin swell, and the border between two atoms of one element moves easily. So a species' gain of Bader electrons overstates what the hole draws from the slab, most of all where its atom is bonded to the surface. A bond here is a distance within about 0.4 Å of the sum of two covalent radii.", "scale": "The calculation gives only differences, so each functional is made to match one measured line of each element, which no shift depends on: Al 2p3/2 at 72.7 eV from the Fermi level in aluminium (as given by Preobrajenski et al., 2021); N 1s at 405.52 eV in NH3 gas (as given by Jana and Herbert, 2023); C 1s at 290.84 eV in CH4 gas (as given by Wang and Chong, 2025); Ir 4f7/2 at 60.8 eV from the Fermi level in iridium (as given by the X-Ray Data Booklet).", "known_errors": "Our lab check was on faces of metals, clean and with atoms or small molecules. r²SCAN missed 19 measured shifts of the substrate's own top atoms by 0.07 eV on average, or 20% of their mean size (RPBE by 0.06 eV and PBEsol by 0.06 eV), and by 0.1 at most, and had the right sign in 15 of the 15 of 0.2 eV or more. It missed 34 binding energies by 0.20 eV on average, or 0.05% (RPBE by 0.26 eV and PBEsol by 0.27 eV), and by 0.7 at most. In a change of those from one species or surface to another it missed by 0.29 eV, or 23% of the changes' mean size. That met our own marks. It had no case like this one, with such a species on this sort of substrate, so these values' errors may be larger. The scale of Al is set in a metallic crystal, and carries over to other materials less well. On such scales r²SCAN's binding energies of gases were off from measurements by -0.1 to +0.1 eV for Sn, -1.2 to -0.3 eV for Ti, -1.1 to -0.3 eV for Cr, +0.3 to +0.4 eV for Fe and +0.2 to +0.9 eV for Co (at most 0.3%), and no other element was tested. A distance between such a line and another element's has that error too, and shifts between like compounds should be surer. On the molecules by which we chose the PAW files, r²SCAN's shifts differed on average from those of all-electron PySCF, whose whole core relaxes, by 0.15 eV for Al (6%; 6 molecules; 0.09 eV in the final-state part alone), 0.04 eV for N (1%; 8 molecules; 0.02 eV in the final-state part alone) and 0.05 eV for C (1%; 10 molecules; 0.03 eV in the final-state part alone). No all-electron calculation has tested the frozen core of Ir. In tests on Al, Cu or Ru, a line moved by 0.02 eV on average and 0.07 at most with the holes twice as far apart, at the same coverage (6 holes, in PBEsol); by 0.01 eV on average and 0.02 at most with a finer k-mesh (6 holes, in PBEsol); by 0.04 eV on average and 0.14 at most with a cutoff of 600 eV and exact projectors (6 holes, in r²SCAN). At the top of a tall species the holes' distance moved one by 0.11 eV. No thicker slab of a metal was tested. No shift of a surface species from a free molecule was checked against measurements, and such a one also has the error of the face's vacuum level. The lines are for this coverage, and include the field of the species in the other cells. In three PBEsol tests outside metals, a quarter of the coverage moved a line by 0.14 to 0.37 eV, or 14 to 27% of the species' change to the vacuum level. A line also depends on its structure: bonds 0.02 Å shorter moved one molecule's Hf 4f by 0.22 eV.", "substrate": {"about": "Its own lines are of a hole in a supercell of 64 atoms of the bulk crystal, at the slab's calculated lattice. The scales' crystals have lattices of their own, so even a pure metal's line can differ a little from the one that sets its scale.", "binding_energy_eV": {"Ir 4f7/2": {"r²SCAN": 60.81, "RPBE": 60.81, "PBEsol": 60.81}}, "clean_face's_work_function_eV": {"r²SCAN": 5.71, "RPBE": 5.47, "PBEsol": 5.73}, "work_function_with_the_species_in_r²SCAN_eV": 6.43}, "lines": [{"line": "Al 2p3/2", "atom": "Al1", "which_is": "Al in AlH3(NMe3), bonded to 3 H and N", "atoms_like_it_with_itself": 1, "bond_lengths_ang": {"H": [1.6, 1.6, 1.6], "N": [2.08]}, "height_over_the_clean_face's_outermost_heavy_atom_ang": 4.6, "binding_energy_eV": {"r²SCAN": 71.91, "RPBE": 72.12, "PBEsol": 71.91}, "shifts": [{"from": "free AlH3(NMe3)'s Al bonded to 3 H and N", "eV": {"r²SCAN": -0.86, "RPBE": -0.86, "PBEsol": -0.78}, "initial-state_part_in_r²SCAN_eV": 0.15, "final-state_part_in_r²SCAN_eV": -1.01}], "in_r²SCAN": {"bader_charge_without_and_with_the_hole_e": [2.2, 2.13], "species'_gain_of_bader_electrons_with_the_hole": 0.31, "correction_for_the_hole's_images_already_included_eV": -0.64}}, {"line": "N 1s", "atom": "N2", "which_is": "N in AlH3(NMe3), bonded to 3 C and Al", "atoms_like_it_with_itself": 1, "bond_lengths_ang": {"C": [1.45, 1.48, 1.48], "Al": [2.08]}, "height_over_the_clean_face's_outermost_heavy_atom_ang": 2.9, "binding_energy_eV": {"r²SCAN": 399.33, "RPBE": 399.45, "PBEsol": 399.49}, "shifts": [{"from": "free AlH3(NMe3)'s N bonded to 3 C and Al", "eV": {"r²SCAN": -1.52, "RPBE": -1.6, "PBEsol": -1.48}, "initial-state_part_in_r²SCAN_eV": 0.28, "final-state_part_in_r²SCAN_eV": -1.8}], "in_r²SCAN": {"bader_charge_without_and_with_the_hole_e": [-1.28, -1.23], "species'_gain_of_bader_electrons_with_the_hole": 0.28, "correction_for_the_hole's_images_already_included_eV": -0.3}}, {"line": "C 1s", "atom": "C3", "which_is": "C in AlH3(NMe3), bonded to 3 H and N", "atoms_like_it_with_itself": 2, "bond_lengths_ang": {"H": [1.09, 1.09, 1.1], "N": [1.48]}, "height_over_the_clean_face's_outermost_heavy_atom_ang": 2.8, "binding_energy_eV": {"r²SCAN": 284.87, "RPBE": 284.98, "PBEsol": 284.86}, "shifts": [{"from": "free AlH3(NMe3)'s C bonded to 3 H and N", "eV": {"r²SCAN": -1.56, "RPBE": -1.61, "PBEsol": -1.51}, "initial-state_part_in_r²SCAN_eV": -0.02, "final-state_part_in_r²SCAN_eV": -1.54}], "in_r²SCAN": {"bader_charge_without_and_with_the_hole_e": [0.32, -0.79], "species'_gain_of_bader_electrons_with_the_hole": 0.25, "correction_for_the_hole's_images_already_included_eV": -0.3}}, {"line": "C 1s", "atom": "C4", "which_is": "C in AlH3(NMe3), bonded to 3 H and N", "atoms_like_it_with_itself": 1, "bond_lengths_ang": {"H": [1.09, 1.09, 1.14], "N": [1.45]}, "height_over_the_clean_face's_outermost_heavy_atom_ang": 1.8, "binding_energy_eV": {"r²SCAN": 284.33, "RPBE": 284.38, "PBEsol": 284.33}, "shifts": [{"from": "free AlH3(NMe3)'s C bonded to 3 H and N", "eV": {"r²SCAN": -2.1, "RPBE": -2.2, "PBEsol": -2.04}, "initial-state_part_in_r²SCAN_eV": 0.62, "final-state_part_in_r²SCAN_eV": -2.72}], "in_r²SCAN": {"bader_charge_without_and_with_the_hole_e": [0.32, -0.79], "species'_gain_of_bader_electrons_with_the_hole": 0.36, "correction_for_the_hole's_images_already_included_eV": -0.09}}, {"line": "Ir 4f7/2", "atom": "Ir5", "which_is": "surface Ir bonded to H and 9 Ir", "atoms_like_it_with_itself": 1, "bond_lengths_ang": {"H": [2.02], "Ir": "2.70 to 2.72"}, "height_over_the_clean_face's_outermost_heavy_atom_ang": -1.2, "binding_energy_eV": {"r²SCAN": 60.18, "RPBE": 60.2, "PBEsol": 60.22}, "shifts": [{"from": "the substrate's own line", "eV": {"r²SCAN": -0.62, "RPBE": -0.61, "PBEsol": -0.58}, "initial-state_part_in_r²SCAN_eV": -0.62, "final-state_part_in_r²SCAN_eV": 0.0}], "in_r²SCAN": {"bader_charge_without_and_with_the_hole_e": [-0.04, -0.2], "correction_for_the_hole's_images_already_included_eV": 0.0}}], "agreement_of_the_functionals": {"shifts_whose_sign_they_agree_on": 5, "shifts_whose_sign_they_disagree_on": 0, "their_mean_span": "0.10 eV, or 7% of the shifts' mean size"}, "clean_face's_top_atoms'_binding_energies_in_r²SCAN_eV": ["Ir bonded to O and 9 Ir, 1.2 Å deep: 60.71", "Ir bonded to 9 Ir, 1.3 Å deep: 60.08", "Ir bonded to 12 Ir, 3.4 Å deep: 60.88"], "structure": {"about": "In Å, with z along the outward normal. The atoms with lines are numbered, and the rest of the species and the slab's nearest atoms follow.", "cell_ang": [[10.844, 0.0, 0.0], [-5.422, 9.391, 0.0], [0.0, 0.0, 24.0]], "atoms": ["Al1 0.00 0.00 0.00", "N2 0.00 -1.12 -1.75", "C3 -1.19 -2.00 -1.76", "C4 -0.06 -0.15 -2.83", "Ir5 -0.06 -0.65 -5.84", "H -1.40 0.76 -0.19", "H 1.33 0.85 -0.25", "H 0.06 -1.21 1.05", "C 1.24 -1.92 -1.82", "H 2.09 -1.24 -1.79", "H 1.28 -2.58 -0.96", "H 1.25 -2.51 -2.74", "H 0.82 0.49 -2.82", "H -0.06 -0.72 -3.82", "H -0.98 0.43 -2.78", "H -1.21 -2.59 -2.68", "H -1.15 -2.66 -0.90", "H -2.09 -1.38 -1.70", "O -0.06 -3.78 -4.59", "O 2.65 0.91 -4.59", "O -2.77 0.91 -4.60", "Ir -0.06 -2.21 -8.03", "Ir -1.41 0.13 -8.04", "Ir 1.29 0.13 -8.04", "Ir -1.48 -2.97 -5.80", "Ir -2.78 -0.72 -5.79", "Ir -1.36 1.74 -5.80", "Ir 1.36 -2.97 -5.80", "Ir 1.24 1.74 -5.80", "Ir 2.66 -0.72 -5.80"]}, "run_times": ["the ground state of a slab in VASP, in PBEsol and then RPBE and then r²SCAN (85 atoms): 2,992 s on 16 vCPUs (Intel Xeon).", "a core hole of a slab in VASP, in PBEsol and then RPBE and then r²SCAN, 5 runs (85 atoms): 1,775 to 3,369 s each on 16 vCPUs (AMD EPYC, Intel Xeon)."]}